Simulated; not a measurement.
{"formula": "Rh5IrB4", "space_group": "C2/m", "property": "orbital make-up of the electronic states", "method": {"name": "r²SCAN, with Löwdin's projections of the states", "program": "our DFT code", "known_error": "In our tests on 61 crystals, our DFT code and VASP agreed within 0.05 eV on a centre and 1 point on a share nine times in ten, but another choice of orbitals often changes a share by 10 to 60% of itself, and typically moves a centre by 0.1 eV, or by 0.3 for an early metal's d and 0.7 for a metal's p."}, "notes": ["Our DFT code projects the states on free atoms' orbitals, made orthogonal by Löwdin's method, and our own script averages over energy, so counts and shares are approximate.", "A shell's centre is the mean energy of the middle 80% of its filled states, over all its element's atoms, and its marks are the means around their 10% and 90% points. Its count includes its share of the bonds, so a formally empty shell has one too.", "Energies are from the Fermi level, and states are counted down to −12 eV, or −17 for B 2p. A shell may have gaps between its marks, so its centre is a mean and needn't be a level. Weight in a distant band can pull a mark far out, and the centre too.", "Densities of states are of both spins, and are converged to about 5%, except beside narrow peaks and in dips. Those at the Fermi level are averaged over about 0.1 eV, so beside a steep edge they take in its tail.", "The rest of the states lies in shells that aren't named, such as most elements' outer s, or in no orbital, as between the atoms. Most metals' empty p shells aren't projected on, so their neighbours' counts and shares take in part of that weight.", "These states are calculated without spin–orbit coupling, which would split Ir 5d."], "caution": "The crystal's structure or ground state is in some doubt; see the notes after the results.", "structure": {"cell": {"a": 13.981, "b": 2.918, "c": 5.596, "beta": 100.71}, "sites": [["Rh", "2a", 0, 0, 0], ["Rh", "4i", 0.3244, 0, 0.4204], ["Rh", "4i", 0.3252, 0, 0.921], ["Ir", "2c", 0, 0, 0.5], ["B", "4i", 0.1352, 0, 0.3113], ["B", "4i", 0.4343, 0, 0.2187]], "relaxed_in": "r²SCAN", "starting_structure": "a calculated one from the Alexandria database"}, "values": {"filled_shells": {"Rh 4d": {"electrons_per_atom": 8.1, "centre_eV": -3.24, "lower_mark_eV": -6.3, "upper_mark_eV": -0.8}, "Ir 5d": {"electrons_per_atom": 7.8, "centre_eV": -4.02, "lower_mark_eV": -7.6, "upper_mark_eV": -1.1}, "B 2p": {"electrons_per_atom": 2.3, "centre_eV": -4.82, "lower_mark_eV": -7.2, "upper_mark_eV": -1.9}}, "states_at_the_fermi_level_per_eV_per_atom": 0.47, "mean_states_per_eV_per_atom_in_ranges_from_the_fermi_level": {"−1.5 to 0 eV": 0.71, "−0.3 to 0 eV": 0.54, "0 to 0.3 eV": 0.46, "0 to 1.5 eV": 0.37}, "shares_at_the_fermi_level_percent": {"Rh 4d": 76, "Ir 5d": 11, "B 2p": 7, "the rest": 7}, "states_at_the_fermi_level_per_eV_per_atom_of_its_element": {"Rh 4d": 0.72, "Ir 5d": 0.5, "B 2p": 0.082}}, "ground_state": {"method": "r²SCAN", "program": "our DFT code", "energy_above_hull_meV_per_atom": 39, "magnetic_order": "none"}, "notes_on_the_results": {"notes": ["Within 1.5 eV of the Fermi level the density of states, per eV and atom and averaged over about 0.1 eV, is highest (0.98) at −1.15 eV. Within 1.5 eV of the Fermi level it is lowest (0.29) at +0.90 eV.", "The remaining notes are on the crystal's structure and ground state.", "The crystal's relaxation moved far from the starting structure."]}, "run_times": {"this_property": ["Our DFT code, r²SCAN single point with density of states (10 atoms, 1,008 k-points, 6,348-point k-mesh for the density of states): 74 s on 16 vCPUs (AMD EPYC)."]}}